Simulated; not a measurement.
{"formula": "La5V3O7S6", "space_group": "Pmmn", "property": "surface energy and work function", "of": {"face": "(0 0 1)", "termination": "S, with 2 La at 0.47 Å beneath it as cut"}, "method": {"name": "r²SCAN on a slab", "program": "dft", "known_error": "In our r²SCAN tests on four faces of Fe and Ni, work functions were 0.25 to 1.0 eV too low, and Fe's mean surface energy matched measurement; other magnets' are untested."}, "notes": ["The slab was started in the crystal's magnetic order, and no other was tried at the face.", "The surface stress is rough: in our test on one face of a metal, it went from 0.8 to 1.9 N/m with the mesh and the thickness.", "The moments are sizes, for each element's outermost atoms, however deep those lie. Each is within a sphere whose radius is about 0.4 of its atom's shortest bond, so a change in that bond at the face changes the value by that alone.", "The cut breaks 14.6 La–S (3.15 to 3.17 Å) and 5.8 La–O (2.53 Å) bonds per nm², for the two new faces together.", "The slab is bare and stoichiometric. A learned potential (PET-OMat) chose its cut and starting positions, from which r²SCAN relaxed it. A reconstruction may have been missed, and no other thickness was tried.", "The remaining notes are on the crystal's structure and ground state.", "Without a U, r²SCAN can turn an insulating oxide or halide with moments into a metal.", "r²SCAN can give a metal moments that are too large, or that the real one lacks, and can choose the wrong order."], "caution": "The crystal's structure or ground state is in some doubt; see the notes after the results.", "values": {"surface_energy_J_per_m2": 0.72, "work_function_eV": 3.97, "tensile_surface_stress_averaged_over_directions_N_per_m": 0.4, "outer_atoms_move_out_from_slab_middle_A": {"S": 0.08}, "moment_within_spheres_of_topmost_atoms_μB": {"V": 1.36}, "their_moment_within_spheres_in_the_crystal_μB": {"V": 0.75}}, "structure": {"origin_choice": 2, "cell": {"a": 3.808, "b": 17.972, "c": 10.257}, "sites": [["La", "2a", 0.25, 0.25, 0.2316], ["La", "4e", 0.25, 0.0866, 0.5865], ["La", "4e", 0.25, 0.6344, 0.0287], ["V", "2b", 0.25, 0.75, 0.3127], ["V", "4e", 0.25, 0.0565, 0.2488], ["O", "2b", 0.25, 0.75, 0.902], ["O", "4e", 0.25, 0.1269, 0.1114], ["O", "4e", 0.25, 0.5028, 0.3957], ["O", "4e", 0.25, 0.6506, 0.2892], ["S", "2a", 0.25, 0.25, 0.5403], ["S", "2a", 0.25, 0.25, 0.8581], ["S", "4e", 0.25, 0.013, 0.8505], ["S", "4e", 0.25, 0.6299, 0.6464]], "relaxed_in": "r²SCAN", "starting_structure": "a calculated one from the Open Quantum Materials Database", "slab": {"atoms": 84, "thickness_A": 20.5, "surface_cell": {"a": 3.81, "b": 17.97, "gamma": 90.0}}}, "ground_state": {"method": "r²SCAN", "program": "dft", "energy_above_hull_meV_per_atom": 0, "magnetic_order": "ferromagnetic", "kind_of_order_is_decided_in_this_method": false}, "notes_on_the_results": {"notes": ["The remaining notes are on the crystal's structure and ground state.", "The magnetic order is undecided, since the lowest states are too close to rank with confidence.", "The ground state's Fermi level lies about 0.2 eV above a gap of about 0.8 eV, with 2 electrons between them for every 42 atoms."]}, "run_times": {"this_property": ["The learned potential PET-OMat, first guess at the structure, which DFT may not use (42 atoms): 16 s on 4 vCPUs (AMD EPYC).", "The learned potential PET-OMat, screening and relaxations of candidate slabs, 4 runs: from 1.7 min (at most 96 atoms, 1 face) to 8.6 min (at most 170 atoms, 7 faces) on 16 vCPUs (AMD EPYC), summing to 17 min.", "r²SCAN relaxation in a fixed cell, 4 runs (spin-polarised, cell with vacuum): from 2.9 min (42 atoms, 40 k-points, 8 steps) to 12 min (84 atoms, 20 k-points, 10 steps) on 16 vCPUs, summing to 27 min.", "r²SCAN single point, 5 runs (spin-polarised): from 84 s (42 atoms, 420 k-points) to 9.5 min (84 atoms, 60 k-points, cell with vacuum) on 16 vCPUs, summing to 24 min.", "r²SCAN single point, 2 runs (42 atoms, spin-polarised): 9 s (360 k-points) and 13 s (90 k-points, cell with vacuum) on one H100 GPU.", "Together these used 18 vCPU-hours and 22 s of an H100.", "These runs were for 4 cuts of its faces together."]}}